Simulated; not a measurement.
{"formula": "Sr2Si5N8", "space_group": "Pmn2_1", "property": "relaxed structure and ground state", "method": {"name": "HSEsol", "program": "dft", "in_general": "The crystal is relaxed with density functional theory in a plane-wave PAW code, using HSEsol, a hybrid of PBEsol with a quarter of exact exchange at short range, with spin. DFT starts from a learned potential's guess (PET-MAD or PET-OMat) where that lies near the starting structure, and from the starting structure too where the guess goes far. A few collinear magnetic orders are tried wherever a moment survives, and the relaxation keeps the starting symmetry unless such an order lowers it. All this is at 0 K, for perfectly ordered crystals, without zero-point energy, spin–orbit coupling, a Hubbard U or long-range dispersion forces. Here r²SCAN relaxes each crystal first and searches its magnetic orders. HSEsol then relaxes it again on a coarser k-mesh, and its energy is corrected to the usual mesh by the change that r²SCAN shows between the two. In HSE06, where we tested it, that leaves an error of about 2 meV per atom in an insulator, and up to 20 in a metal. Where both functionals give a crystal no moments and a gap of over 0.15 eV, and r²SCAN shows that the coarser mesh displaces its structure, that is corrected in the same way.", "caveats": ["HSEsol keeps HSE06's screening length, which HSE06's authors chose partly by its agreement with 13 solids' measured band gaps, and this crystal may have been among them."]}, "values": {"volume_Å3_per_atom": 11.92, "density_g_per_cm3": 3.97, "formation_energy_eV_per_atom": -1.388, "band_gap_eV": 4.44, "least_direct_gap_eV": 4.49, "magnetic_order": "none"}, "structure": {"cell": {"a": 5.67, "b": 6.796, "c": 9.28}, "sites": [["Sr", "2a", 0, 0.1167, 0], ["Sr", "2a", 0, 0.1267, 0.3684], ["Si", "2a", 0, 0.5799, 0.9071], ["Si", "2a", 0, 0.598, 0.4659], ["Si", "2a", 0, 0.9452, 0.6908], ["Si", "4b", 0.248, 0.6675, 0.1851], ["N", "2a", 0, 0.413, 0.5944], ["N", "2a", 0, 0.5737, 0.0964], ["N", "2a", 0, 0.8101, 0.847], ["N", "2a", 0, 0.8258, 0.5296], ["N", "4b", 0.2486, 0.0864, 0.6964], ["N", "4b", 0.2497, 0.5562, 0.357]], "relaxed_in": "HSEsol", "starting_structure": "a calculated one from the Materials Project", "before_relaxation": {"space_group": "Pmn2_1", "cell": {"a": 5.708, "b": 6.839, "c": 9.331}, "sites": [["Sr", "2a", 0, 0.1175, 0], ["Sr", "2a", 0, 0.1288, 0.3683], ["Si", "2a", 0, 0.5801, 0.907], ["Si", "2a", 0, 0.5981, 0.4662], ["Si", "2a", 0, 0.9453, 0.6907], ["Si", "4b", 0.2483, 0.6672, 0.1852], ["N", "2a", 0, 0.4141, 0.5949], ["N", "2a", 0, 0.5747, 0.0964], ["N", "2a", 0, 0.8091, 0.8459], ["N", "2a", 0, 0.8251, 0.5301], ["N", "4b", 0.247, 0.0873, 0.6963], ["N", "4b", 0.2494, 0.5559, 0.3571]]}}, "notes_on_the_results": {"notes": ["Relaxed Sr₂Si₅N₈: space group Pmn2_1, 30 atoms in the primitive cell, 11.92 Å³ per atom, 3.97 g/cm³", "Neighbours: Sr1 has 10 N at 2.52 to 3.23 Å and 1 Si at 3.10 Å [1 more N at 3.80 Å]. Sr2 has 8 N (6 at 2.53 to 2.87 and 2 at 3.25 Å) and 4 Si (1 at 3.24, 2 at 3.32 and 1 at 3.33 Å) [2 more N at 3.37 Å]. Si1, Si2 and Si4 have 4 N at 1.66 to 1.77 Å [SiN₄ tetrahedron, angles 105 to 116°]. Si3 has 4 N (1 at 1.70, 2 at 1.71 and 1 at 1.72 Å) [SiN₄ tetrahedron, angles 106 to 119°]. N1 has 3 Si (1 at 1.73 and 2 at 1.75 Å) and 1 Sr at 2.86 Å. N2 has 3 Si (2 at 1.75 and 1 at 1.76 Å) and 1 Sr at 3.23 Å. N3 and N4 have 2 Si at 1.66 to 1.72 Å (139 to 142° apart) and 3 Sr (1 at 2.52 to 2.53 and 2 at 2.87 to 2.88 Å). N5 has 2 Si at 1.68 and 1.71 Å (125° apart) and 3 Sr (1 at 2.58, 1 at 2.69 and 1 at 3.16 Å). N6 has 3 Si (2 at 1.76 and 1 at 1.77 Å) and 2 Sr at 2.95 and 3.25 Å. The shortest Si–Si distance is 2.81 Å and Sr–Sr 3.42 Å.", "Formation energy: −1.388 eV per atom, from fcc Sr (space group Fm-3m, ferromagnetic in the lowest state that our search found in HSEsol, unlike the real metal), Si (space group Fd-3m) and N₂ molecules.", "Magnetism: no moments.", "r²SCAN had relaxed the crystal to 12.13 Å³ per atom.", "Band gap (HSEsol): 4.44 eV, indirect, from a point near k = (0, 0.2, 0) to Γ. At their nearest, the two edges' k-points lie 0.18 Å⁻¹ apart. The least direct gap is 4.49 eV, at Γ. On this structure r²SCAN's gap is 3.79 eV, and direct, at a point near k = (0, 0.15, 0). Here k is in the reciprocal axes of the conventional cell."]}, "run_times": {"this_calculation": ["r²SCAN single point, 3 runs (30 atoms): from 8 s (12 k-points) to 45 s (120 k-points) on 4 vCPUs, summing to 86 s.", "r²SCAN single point (30 atoms, 120 k-points): 10 s on 16 vCPUs (AMD EPYC).", "r²SCAN relaxation (30 atoms, 36 k-points, 5 steps): 35 s on 4 vCPUs (Intel Xeon Platinum 8375C).", "HSEsol relaxation (30 atoms, 12 k-points, 7 steps): 9.6 min on 16 vCPUs (Intel Xeon).", "r²SCAN single point with band energies, 2 runs (30 atoms, 36 k-points): 12 s (bands at 17 k-points) and 36 s (bands at 56 k-points) on 16 vCPUs.", "HSEsol single point with band energies (30 atoms, 18 k-points, bands at 3 k-points): 77 s on 16 vCPUs (AMD EPYC).", "Together these used 3.3 vCPU-hours."]}}